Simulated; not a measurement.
{"formula": "Ta5Pd2", "space_group": "I4/mmm", "property": "optical response and colour of a metal", "method": {"name": "r²SCAN", "program": "dft", "known_error": "In our tests on 21 metals, its reflectance near 633 nm missed the measured one by 4 percentage points in the median, but by 19 to 28 in copper, TiN and AuAl₂, and in an earlier test by 38 in VN."}, "notes": ["The spectrum is that of independent particles, without local fields or spin–orbit coupling. The free electrons' damping isn't calculated, but taken as 0.1 eV. The transitions between bands are smeared by 0.1 eV, and their lifetimes, which would smooth peaks and dips, are left out.", "A reflectance is a flat surface's at normal incidence, and the colour is that of its mirror reflection in daylight. They and ε are means over polarisations. The film is free-standing and has that mean ε, and the sunlight is AM1.5G. The sphere is far smaller than the wavelength, and a value for a range is a mean over photon energy. The dip is the lowest clear local minimum from 390 to 750 nm, and its place is only rough.", "The lowest plasmon is taken as the first energy at which ε₁ rises through zero with an ε₂ under 2, or under 5 if that zero is sharp. The strongest peak of energy loss can lie far higher. Over 8 eV ε₁ often grazes zero, so the plasmon can be many eV wide, and another zero could have counted. Its energy hasn't been tested against measurement."], "values": {"unscreened_plasma_energy_of_free_electrons_eV": 5.08, "least_unscreened_plasma_energy_over_polarisations_eV": 3.02, "polarisation_of_plasmon_and_onset": "across c", "lowest_plasmon_eV": 20.59, "interband_onset_eV": null, "reflectance_percent": {"450 nm": 52, "550 nm": 52, "633 nm": 48, "650 nm": 48}, "permittivity_at_633_nm": {"ε1": 4.2, "ε2": 17}, "dip_in_reflectance": {"wavelength_nm": 650, "reflectance_percent": 48}, "interband_ε2": {"0.5 eV": 80, "0.75 eV": 44, "1 eV": 45, "1.25 eV": 31, "1.5 eV": 22, "2 eV": 18, "3 eV": 18, "5 eV": 14}, "colour_CIELAB": {"L*": 77, "a*": -3, "b*": 0, "C*": 3}, "sunlight_absorbed_by_an_opaque_piece_percent": 39, "daylight_through_a_10_nm_film_percent": 22, "width_of_hyperbolic_range_eV": 0.0, "absorption_of_a_small_sphere_in_water_um2_per_um3": {"400 to 700 nm": 12, "700 to 1350 nm": 5.2}, "mean_interband_ε2_from_800_to_2500_nm": 41}, "structure": {"cell": {"a": 3.286, "c": 22.146}, "sites": [["Ta", "2a", 0, 0, 0], ["Ta", "4e", 0, 0, 0.1506], ["Ta", "4e", 0, 0, 0.4257], ["Pd", "4e", 0, 0, 0.2862]], "relaxed_in": "r²SCAN", "starting_structure": "a calculated one from the Alexandria database"}, "ground_state": {"method": "r²SCAN", "program": "dft", "energy_above_hull_meV_per_atom": 2, "magnetic_order": "none"}, "notes_on_the_results": {"notes": ["The free electrons' plasma energy is 5.08 eV (5.8 across c and 3.0 along c). The plasmon is given for light polarised across c, where the crystal conducts best. That polarisation's ε₁ first rises through zero at 1.87 eV, but with an ε₂ of 17 that is too damped to count as a plasmon. The lowest zero that is sharp, or has little loss, is the plasmon at 20.59 eV.", "Up to 8 eV, the mean ε₂ of the transitions between bands has local peaks of 21 at 2.3 eV and 14 at 5.2 eV. For light polarised across c, the ε₂ of the transitions between bands is already over 1 at 0.3 eV, the lowest energy that is looked at, so no onset is given. A clear window, in which it stays under 1 just above the plasmon, is looked for only where the plasmon lies under 5 eV.", "At 633 nm, depending on the polarisation, it reflects 50% across c and 43% along c, a contrast of 8 points by the unrounded values.", "Between 0.5 and 5 eV, a small sphere of it in water absorbs with its most prominent peak at 1.80 eV, where its cross-section for each volume is 12 μm² per μm³ and ε is 1.6 + 15i for the polarisation that absorbs most. By 5 eV that cross-section has risen further, to 37. The sphere's plasmon needs ε₁ near −3.5 and a small ε₂.", "From 3.99 eV to 4.51 eV, ε₁ is negative for one polarisation and positive for another, and that is the widest of several such stretches. But to count as hyperbolic it has to be larger in size than ε₂ in both, and no such range is 0.05 eV wide. Within that stretch it comes nearest at 4.28 eV, where ε is −1.6 + 11i across c and 1.9 + 14i along c."]}, "run_times": {"this_property": ["r²SCAN single point with independent-particle optics (7 atoms, 484 k-points, 71 empty bands): 14 min on 4 vCPUs (AMD EPYC)."]}}